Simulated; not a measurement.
{"fragment": "CH3CHCH2", "formula": "C3H6", "covered_by": "Si*, 18 in the cell, or 16.1 a nm²", "face": "CoSi₂(111)", "about": "Part of a network of reactions for the thermal atomic layer deposition of CoSi2 on itself. The slab was cut from the crystal at rev-vdW-DF2's lattice (a = 5.349 Å), and is 10.7 Å thick, with its lowest 50% of atoms held and Si outermost. In rev-vdW-DF2 it had the lowest surface energy of 18 endings of 9 low-index faces that aren't polar, each in its smallest cell, at chemical potentials midway between those of the film's equilibria with its two neighbouring solids. In rev-vdW-DF2's tests of this slab with Cl, CO and an adatom, a finer k-mesh than the energies' moved an energy of adsorption by up to 0.02 eV (1.6%), a wider cell (where the site was the same) by 0.01 eV (1.2%), and more held layers by 0.09 eV (7.5%), where the percentages are of those energies' mean size.", "method": "Plane-wave PAW DFT in our DFT code. rev-vdW-DF2 made the structures and vibrations, from starts that learned potentials proposed, and r²SCAN+rVV10, optB88-vdW and RPBE are single points on those structures. optB88-vdW is close kin to rev-vdW-DF2, so their agreement shows little. RPBE has no dispersion, so it binds large fragments too weakly, to the slab and to each other. A star marks what is adsorbed. Energies are electronic, with no zero-point energy unless they say so. PET-MAD ran with D3 dispersion. The slab is Co36Si72, with its lowest 54 atoms held, in a cell of 1.12 nm² by 30 Å, with a dipole correction. Its k-mesh is 2×2 shifted for structures and 3×3 shifted for energies, which are extrapolated from a Gaussian smearing of 0.2 eV. Each energy had a search for lower electronic states. rev-vdW-DF2's also tested for a magnet, and the other methods have spin only where it found one. In a bond or a structure the slab's atoms are marked (s) and the layer's (l), and z is from the slab's highest atom under the layer alone. Atoms count as bonded within 1.22 times the sum of their covalent radii plus 0.1 Å, and hollows of different stacking aren't told apart. Wavenumbers are with the slab held still, so by the reduced mass the stretch of a bond to one of its atoms is too low, by up to about half where that atom is much the lighter. The layer is held still too, so the stretch of a heavy atom's bond to one of its light atoms can be several times too low. The layer serves as the surface. Its atoms stay near their places in the lowest arrangement found in which all touch the slab, and none of the slab's moves by over about 1.8 Å. Each energy is taken against that layer alone. Whatever the equation names is added to the whole layer. Whether such a layer would form, or last at a process's temperature, isn't tested here.", "the_layer_alone_in_rev-vdW-DF2": {"copies_by_their_bonds": {"Si to 1 Si": 9, "Si to 1 Co and 3 Si": 9}, "contacts_of_bonding_length_between_copies": {"Si–Si": 27}}, "known_errors": ["Against 9 binding energies of H, O and small molecules on Ru, Rh and Ir, derived from measurements, the mean absolute error was 0.33 eV (29% of the mean size) in rev-vdW-DF2, 0.49 (43%) in r²SCAN+rVV10, 0.33 (29%) in optB88-vdW and 0.29 (25%) in RPBE. In rev-vdW-DF2, all of them were too strong. RPBE's error is mostly that of NH₃ and two alkanes, which it binds too weakly or not at all. In rev-vdW-DF2, 7 differences between them of over 0.2 eV (0.61 on average) were 25% off, and 100% had the right sign. So rev-vdW-DF2 missed our pass mark (0.2 eV and 25%, with differences under 50% off and 85% right in sign). Trends between faces are barely tested. No measured case had a halogen, a precursor or a large ligand, or was on Mo or a compound.", "That check is of clean faces. Among spectators only two values were checked, water's binding among O on Ru and CO's barrier to burning among O on Rh (with 0.44 of a layer, against the measured 0.5), and the mean absolute error was 0.18 eV (20% of the mean size) in rev-vdW-DF2, 0.33 (37%) in r²SCAN+rVV10, 0.18 (21%) in optB88-vdW and 0.27 (30%) in RPBE. These are too few for a pass.", "A lower arrangement may exist. A fragment that is no step's reactant has seldom had such a start.", "Of 161 random states and tops on covered faces, a search twice as long from another seed found one lower by over 0.1 eV for 29 (18%), by 1.12 eV at most, and only a higher one for 25. It found one for 1 of the 2 that had none.", "In 14 random cases with no spin in the narrower cells, VASP's r²SCAN+rVV10 gave the saddles' heights over their two ends within 0.008 eV of this program's on average (1.0% of their mean size), and 0.04 eV at worst."], "search": "The learned potential PET-MAD relaxed 112 starts, and then 64 changes to the lowest. Another learned potential relaxed the lowest again, with more starts. DFT relaxed 2 of the proposed structures.", "reaction": "CH3CHCH2(g) → CH3CHCH2*", "its_energy_eV": {"covered": {"rev-vdW-DF2": -1.23, "r²SCAN+rVV10": -1.5, "optB88-vdW": -1.25, "RPBE": -0.49, "range": "1.01 eV, 90% of their mean size (0.27 eV without RPBE)", "signs": "agree"}, "clean": {"rev-vdW-DF2": -0.65, "r²SCAN+rVV10": -0.95, "optB88-vdW": -0.53, "RPBE": 0.2}}, "rise_from_the_clean_face_eV": {"rev-vdW-DF2": -0.58, "r²SCAN+rVV10": -0.54, "optB88-vdW": -0.72, "RPBE": -0.69, "range": "0.18 eV, 28% of their mean size (0.18 eV without RPBE)", "signs": "agree"}, "in_rev-vdW-DF2": {"bonded": "C to 1 Si (×2)", "bonded_on_the_clean_face": "C to 1 Co and 1 Si (×2)", "bonds_to_the_slab_Å": {"C1–Si(l)": [1.95], "C4–Si(l)": [1.96]}, "own_bonds_Å": {"C1–H2": 1.1, "C1–H3": 1.1, "C1–C4": 1.56, "C4–H5": 1.1, "C4–C6": 1.53, "C6–H7": 1.1, "C6–H8": 1.1, "C6–H9": 1.1}, "bader_charge_e": -1.08, "bader_charges_e": {"C1": -0.61, "H2": 0.03, "H3": 0.02, "C4": -0.56, "H5": 0.01, "C6": 0.03, "H7": 0.0, "H8": 0.0, "H9": 0.0}, "work_function_eV": {"the_layer_alone": 5.13, "with_it": 4.54}, "structure_Å": "C1 0.00 0.00 4.28; H2 0.49 0.67 5.01; H3 0.19 -1.04 4.62; C4 -1.54 0.26 4.31; H5 -1.69 1.33 4.55; C6 -2.24 -0.60 5.36; H7 -2.16 -1.67 5.12; H8 -3.31 -0.36 5.43; H9 -1.79 -0.44 6.35; Si(l) 0.94 0.14 2.58; Si(l) -2.43 0.13 2.56"}, "run_times": ["a search for a fragment's layers with the learned potential PET-MAD (134 atoms): 4,875 s on 16 vCPUs (AMD EPYC).", "anneals by molecular dynamics, and relaxations with a learned potential, and not DFT (126 atoms): 145 s on one shared H100.", "relaxations with a learned potential, and not DFT, 2 runs (126 to 135 atoms): 2 to 24 s each on one shared H100.", "rev-vdW-DF2 relaxation of a slab in our DFT code, 5 runs (126 to 135 atoms): 53 to 181 s each on 16 vCPUs (AMD EPYC, Intel Xeon).", "rev-vdW-DF2 single point on a slab in our DFT code, with a search for lower electronic states, 4 runs (126 to 135 atoms): 33 to 470 s each on 16 vCPUs (AMD EPYC).", "a search for a fragment's poses with the learned potential PET-MAD (135 atoms): 916 s on 16 vCPUs (AMD EPYC).", "r²SCAN+rVV10 single point on a slab in our DFT code, with a search for lower electronic states, 2 runs (126 to 135 atoms): 207 to 220 s each on 16 vCPUs (AMD EPYC).", "optB88-vdW single point on a slab in our DFT code, with a search for lower electronic states, 2 runs (126 to 135 atoms): 54 to 64 s each on 16 vCPUs (AMD EPYC).", "RPBE single point on a slab in our DFT code, with a search for lower electronic states, 2 runs (126 to 135 atoms): 60 to 102 s each on 16 vCPUs (AMD EPYC).", "rev-vdW-DF2 force constants of an adsorbate by finite differences in our DFT code, 2 runs (135 atoms): 764 to 793 s each on 16 vCPUs (AMD EPYC, Intel Xeon)."]}